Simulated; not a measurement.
{"formula": "BaO", "space_group": "P6_3/mmc", "property": "Bader charges", "method": {"name": "r²SCAN+rVV10, with Bader's analysis of the density", "program": "our DFT code", "known_error": "In our tests on over 100 crystals, our DFT code's and VASP's mean charges of an element differed by 0.01 e in the median, and by about 0.3 e at most, in perchlorates, where our DFT code's match a calculation with all the electrons."}, "notes": ["A Bader charge is not an oxidation state: in a salt it's usually smaller, and in an alloy it also counts how the atoms share the space.", "Our own script averages the atoms' charges, and gives any maximum of the density on a bond between two like atoms of a non-metal or metalloid to those atoms.", "The remaining notes are on the crystal's structure and ground state.", "The gap in r²SCAN+rVV10 is typically 20 to 30% too narrow, by our tests."], "values": {"mean_charges_e": {"Ba": 1.47, "O": -1.47}, "mean_basin_volumes_Å3": {"Ba": 28.6, "O": 20.4}}, "structure": {"cell": {"a": 4.519, "c": 5.552}, "sites": [["Ba", "2c", "1/3", "2/3", 0.25], ["O", "2d", "1/3", "2/3", 0.75]], "relaxed_in": "r²SCAN+rVV10", "starting_structure": "a calculated one from the Materials Project"}, "ground_state": {"method": "r²SCAN+rVV10", "program": "our DFT code", "energy_above_hull_meV_per_atom": 69, "magnetic_order": "none"}, "notes_on_the_results": {"notes": ["The remaining notes are on the crystal's structure and ground state.", "The crystal's relaxation began in space group P6_3mc with 4 atoms in the primitive cell, and ended within 0.03 Å of the higher symmetry of space group P6_3/mmc.", "The crystal lies 69 meV per atom above another structure of this formula, a measured one (COD 9008599) in space group Fm-3m."]}, "run_times": {"this_property": ["Our DFT code, r²SCAN+rVV10 single point with Bader charges (4 atoms, 448 k-points): 7 s on 4 vCPUs (AMD EPYC)."]}}